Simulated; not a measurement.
{"formula": "TiO2", "space_group": "P2_1/c", "property": "orbital make-up of the electronic states", "method": {"name": "r²SCAN, with Löwdin's projections of the states", "program": "our DFT code", "known_error": "In our tests on 61 crystals, our DFT code and VASP agreed within 0.05 eV on a centre and 1 point on a share nine times in ten, but another choice of orbitals often changes a share by 10 to 60% of itself, and typically moves a centre by 0.1 eV, or by 0.3 for an early metal's d and 0.7 for a metal's p."}, "notes": ["Our DFT code projects the states on free atoms' orbitals, made orthogonal by Löwdin's method, and our own script averages over energy, so counts and shares are approximate.", "A shell's centre is the mean energy of the middle 80% of its filled states, over all its element's atoms, and its marks are the means around their 10% and 90% points. Its count includes its share of the bonds, so a formally empty shell has one too.", "What a shell has below the lowest energy that is counted, as in the 2s bands of N, O and F, is left out, so its count can be short.", "Energies are from the valence-band top, and states are counted down to −12 eV. A shell may have gaps between its marks, so its centre is a mean and needn't be a level. Weight in a distant band can pull a mark far out, and the centre too.", "The shares of the highest filled and the lowest empty state are means over any states that are degenerate with them. Those within 0.3 eV can differ, since a flatter band nearby can outweigh that state.", "The rest of the states lies in shells that aren't named, such as most elements' outer s, or in no orbital, as between the atoms. Most metals' empty p shells aren't projected on, so their neighbours' counts and shares take in part of that weight.", "The remaining notes are on the crystal's structure and ground state.", "The gap in r²SCAN is typically 20 to 30% too narrow, by our tests."], "structure": {"cell": {"a": 4.804, "b": 4.867, "c": 5.04, "beta": 99.88}, "sites": [["Ti", "4e", 0.223, 0.0545, 0.2855], ["O", "4e", 0.0537, 0.742, 0.5366], ["O", "4e", 0.4365, 0.1776, 0.6478]], "relaxed_in": "r²SCAN", "starting_structure": "a calculated one from the Materials Project"}, "values": {"filled_shells": {"Ti 3d": {"electrons_per_atom": 1.9, "centre_eV": -3.44, "lower_mark_eV": -5.1, "upper_mark_eV": -1.3}, "O 2p": {"electrons_per_atom": 4.9, "centre_eV": -2.79, "lower_mark_eV": -5.0, "upper_mark_eV": -0.8}}, "shares_within_0.3_eV_of_the_valence_band_top_percent": {"O 2p": 96, "Ti 3d": 3, "the rest": 1}, "shares_within_0.3_eV_of_the_conduction_band_bottom_percent": {"Ti 3d": 91, "O 2p": 7, "the rest": 2}, "shares_of_the_highest_filled_state_percent": {"O 2p": 97, "Ti 3d": 2, "the rest": 1}, "shares_of_the_lowest_empty_state_percent": {"Ti 3d": 91, "O 2p": 7, "the rest": 2}}, "ground_state": {"method": "r²SCAN", "program": "our DFT code", "energy_above_hull_meV_per_atom": 41, "magnetic_order": "none"}, "notes_on_the_results": {"notes": ["The remaining notes are on the crystal's structure and ground state.", "The crystal lies 41 meV per atom above another structure of this formula, a measured one (COD 7206075) in space group I4_1/amd."]}, "run_times": {"this_property": ["Our DFT code, r²SCAN single point with density of states (12 atoms, 150 k-points, 1,584-point k-mesh for the density of states): 13 s on 16 vCPUs (AMD EPYC)."]}}